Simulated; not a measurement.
{"film": "amorphous In–Ga–Zn oxide (In:Ga:Zn = 1:3:2)", "defect": "one added H", "method": "Plane-wave PAW DFT in VASP 6.6.1, with the potentials In_d, Ga_d_GW, Zn, O and H, at 450 eV, in a periodic amorphous cell of about 72 metal atoms, made self-consistent at the one k-point (¼, ¼, ¼). Each run begins with a rough one in PBEsol, which in a charged cell gives a BRMIX warning, as it starts from neutral atoms. Every run is a single point at a structure that r²SCAN relaxed in our DFT code, in a cell that a learned potential had quenched. A defect's structure is a minimum from a search about one site. It needn't be the lowest there, nor its charge the stable one. The cell has one defect for about 100 O, and a uniform background cancels any charge. Its O are matched to the perfect film's by the least movement, which also names any vacant site, and a distance from the defect is from the nearest of that site and its H. r²SCAN and LAK are meta-GGAs, and HSE06 is a screened hybrid. A hyperfine coupling, as ESR or ENDOR sees it, is between the cell's one unpaired electron and a nucleus, with the atoms at rest, scalar relativity and no spin–orbit coupling. It has an isotropic (Fermi contact) part and a dipolar one, and its principal values include both. The core's polarisation is included for O, and left out for the metals. The nuclear g-factors are 5.586 for ¹H, −0.758 for ¹⁷O, 1.231 for ¹¹⁵In, 1.344 for ⁶⁹Ga and 0.350 for ⁶⁷Zn, from PySCF's table. An atom's spin is that within its own sphere, so the atoms' spins add up to less than one, and H's small sphere holds only about 37% of a neutral H atom's. The spread is the share of the atoms over which the spin lies, by the participation ratio of their spins' sizes. The pattern's standard deviation is that in field of all the ESR lines together, resolved splittings included, from the couplings of all the cell's In, Ga and H, taken as those isotopes, over all directions, at a g of 2 and in a much greater field. It isn't one line's width, and where one nucleus gives most of it, ESR may see separate lines. In, Ga and Zn count as bonded to O within 2.65, 2.35 and 2.5 Å, and to H within 2.45, 2.2 and 2.25, and H to O within 1.3.", "film's_making": "The film is modelled by 8 cubic, periodic and stoichiometric cells of 168 atoms, with no surface and no hydrogen of their own. A learned potential cooled each from a melt, at 10 K/ps from 1,900 to 700 K, at no pressure. r²SCAN relaxed the cells to zero pressure, though a cube keeps a shear stress of about 1 GPa, and aged them: it put a vacancy (neutral, and +2) or a proton at each O, or a hydride beside each metal atom, relaxed, undid that and relaxed again, and kept any form that was over 0.04 eV lower with no O–O or metal–metal bond. A wider search can still find lower ones. A sputtered or ALD film isn't made so, and its structure may differ.", "known_errors": "Such a form is almost never the stable one, and many sites have none. Of about 2,100, 99% lay over the mean of the two neighbouring charges in HSE06, and a neutral H atom by 1.7 to 3.2 eV. In eight small radicals in r²SCAN, each element's largest principal values were on average within 3% of those of PySCF with all electrons. In another, whose spin lies in a p orbital of O, r²SCAN's isotropic part there was 50% too large, and HSE06's 4%. At a Zn with spin in its d shell, the core's term that is left out can exceed the isotropic coupling. In six defects' cells in r²SCAN, four k-points moved the largest isotropic coupling by at most 3%, though in three the gap closed, so a larger cell, which wasn't tried, might not hold the electron so. LAK's and HSE06's values are at r²SCAN's structure, and would differ at their own. No second code has repeated a film.", "lab_check": "Against the largest principal values at ten nuclei, of interstitial Zn in ZnSe, H in CaF₂, muonium in MgO and the radicals ZnH, GaO and InO, HSE06's median miss was 5%, with eight within 30%, which passes our bars of 15% and three quarters. r²SCAN's was 5%, and LAK's 6%. But the only Ga and In among them, in GaO and InO, were 46 and 68% too small in HSE06, 30 and 44% in r²SCAN, and 10 and 12% in LAK. We found no measured coupling of a vacancy, or in a film.", "series": "Hyperfine couplings: added H atoms in amorphous In–Ga–Zn oxide (In:Ga:Zn = 1:3:2)", "cell": {"name": "cell 5, site 98", "atoms_with_no_defect": "In12 Ga36 Zn24 O96", "side_Å": 12.89, "film's_density_g/cm³": 5.48}, "charge": "0", "hydrogen_is": "H on metal", "atoms_within_4_Å_of_the_defect_or_described_below,_by_their_numbers_in_this_cell,_xyz_in_Å": "H 168: 0.00 0.00 0.00; Zn 67: -1.05 1.21 -0.01; Ga 47: 1.79 -1.50 -0.92; O 163: 0.64 -0.94 -2.25; O 81: -2.52 -0.09 0.42; O 151: 1.12 -2.21 0.69; O 159: 2.50 0.15 -0.79; O 83: 0.23 2.51 0.88; O 115: -0.24 0.40 2.68; Zn 62: 0.63 -1.29 2.35; O 134: -0.58 1.62 -2.18; Ga 20: 1.21 1.64 2.25; In 0: 1.55 1.00 -2.61; O 98: 2.31 0.10 2.29; O 96: -2.04 -2.65 -0.84; In 7: -0.57 -3.42 0.34; O 167: -2.24 2.71 0.13; Ga 39: -3.27 -1.24 -0.97; O 133: -1.34 -2.63 2.13; Zn 64: -1.76 0.41 -3.35; Ga 43: 1.61 3.45 -0.14; In 5: 3.71 0.61 0.78; O 79: 2.74 2.55 1.17; In 1: -3.25 -1.35 2.07; Zn 69: -1.17 4.01 1.40", "about_this_form": ["This form is a minimum in r²SCAN, but not in HSE06. Relaxing it in HSE06 in our DFT code led to another structure, with a move of 2.1 Å and a formation energy about 1.6 eV lower, whose highest electron lies in the conduction band. All values here, HSE06's included, are at r²SCAN's structure."], "electrons": "one fewer than O²⁻, OH⁻, H⁻ and H₂ need, as with a neutral H atom or a hole on O", "energy_over_the_mean_of_the_two_neighbouring_charges'_forms_(at_−1,_the_one_that_was_searched_as_H⁻_on_metal)_in_HSE06_in_dft,_which_is_positive_if_this_form_is_never_the_stable_one_eV": 2.03, "spin's_spread": {"r²SCAN": 0.04, "LAK": 0.041, "HSE06": 0.034}, "atom_with_the_most_spin_in_its_sphere": {"r²SCAN": "H 168", "LAK": "H 168", "HSE06": "H 168"}, "nuclei,_which_are_any_H_and_the_atoms_with_the_most_spin_or_contact_density": [{"nucleus": "¹H of atom 168", "neighbours_(and_how_many_O_each_metal_has)": "Zn at 1.60 Å (4 O); nearest O at 2.52 and 2.56 Å", "spin_in_s,_p_and_d": {"r²SCAN": "0.208 0.000 0.000", "LAK": "0.206 0.000 0.000", "HSE06": "0.242 0.000 0.000"}, "isotropic_coupling_MHz": {"r²SCAN": 801, "LAK": 789, "HSE06": 918}, "principal_values_MHz": {"r²SCAN": [800, 801, 803], "LAK": [788, 789, 790], "HSE06": [917, 918, 920]}}, {"nucleus": "⁶⁷Zn of atom 67", "neighbours": "O at 1.92, 2.01, 2.03 and 2.25 Å; H at 1.60 Å; nearest metal Zn at 2.81 Å", "from_the_defect_Å": 1.6, "in_the_perfect_film": "O at 1.97, 1.97, 1.98 and 2.14 Å; nearest metal Zn at 2.81 Å", "moved_from_there_Å": 0.13, "spin_in_s,_p_and_d": {"r²SCAN": "0.006 0.010 0.121", "LAK": "0.005 0.006 0.129", "HSE06": "0.007 0.016 0.108"}, "isotropic_coupling_MHz": {"r²SCAN": 21.1, "LAK": 15.7, "HSE06": 24.6}, "principal_values_MHz": {"r²SCAN": [-4.5, 17.2, 50.6], "LAK": [-11.3, 11.7, 46.6], "HSE06": [0.1, 18.6, 55.0]}}, {"nucleus": "¹⁷O of atom 81", "neighbours_(and_how_many_O_each_metal_has)": "Ga at 1.95 Å (4 O), Zn at 2.01 Å (4 O), Zn at 2.11 Å (4 O), In at 2.21 Å (6 O)", "from_the_defect_Å": 2.56, "in_the_perfect_film": "Ga at 1.91 Å (4 O), Zn at 1.97 Å (4 O), Zn at 2.14 Å (4 O), In at 2.23 Å (6 O)", "moved_from_there_Å": 0.08, "spin_in_s,_p_and_d": {"r²SCAN": "0.007 0.127 0.000", "LAK": "0.007 0.132 0.000", "HSE06": "0.007 0.125 0.000"}, "isotropic_coupling_MHz": {"r²SCAN": -56, "LAK": -61, "HSE06": -51}, "principal_values_MHz": {"r²SCAN": [-31, -32, -104], "LAK": [-38, -38, -108], "HSE06": [-27, -27, -99]}}, {"nucleus": "¹⁷O of atom 83", "neighbours_(and_how_many_O_each_metal_has)": "Ga at 1.90 Å (5 O), Ga at 1.96 Å (5 O), Zn at 2.03 Å (4 O), Zn at 2.12 Å (5 O)", "from_the_defect_Å": 2.67, "in_the_perfect_film": "Ga at 1.89 Å (5 O), Ga at 1.96 Å (5 O), Zn at 1.98 Å (4 O), Zn at 2.19 Å (5 O)", "moved_from_there_Å": 0.12, "spin_in_s,_p_and_d": {"r²SCAN": "0.004 0.085 0.000", "LAK": "0.004 0.088 0.000", "HSE06": "0.004 0.081 0.000"}, "isotropic_coupling_MHz": {"r²SCAN": -31.3, "HSE06": -29.0}, "principal_values_MHz": {"r²SCAN": [-14.8, -14.9, -64.2], "LAK": [-19.5, -19.7, -67.5], "HSE06": [-13.2, -13.3, -60.5]}}, {"nucleus": "⁶⁹Ga of atom 47", "neighbours": "O at 1.80, 1.85, 1.85 and 1.88 Å; nearest metal In at 3.03 Å", "from_the_defect_Å": 2.51, "in_the_perfect_film": "O at 1.80, 1.84, 1.85 and 1.88 Å; nearest metal In at 3.01 Å", "moved_from_there_Å": 0.04, "spin_in_s,_p_and_d": {"r²SCAN": "-0.001 -0.002 0.000", "LAK": "-0.001 -0.002 0.000", "HSE06": "-0.001 -0.002 0.000"}, "isotropic_coupling_MHz": {"r²SCAN": -20.2, "LAK": -22.1, "HSE06": -20.1}, "principal_values_MHz": {"r²SCAN": [-19.6, -20.4, -20.6], "LAK": [-21.4, -22.3, -22.5], "HSE06": [-19.5, -20.4, -20.5]}}, {"nucleus": "⁶⁷Zn of atom 69", "neighbours": "O at 2.02, 2.07, 2.12, 2.12 and 2.15 Å; nearest metal Zn at 3.02 Å", "from_the_defect_Å": 4.41, "in_the_perfect_film": "O at 2.01, 2.04, 2.10, 2.10 and 2.19 Å; nearest metal Zn at 3.01 Å", "moved_from_there_Å": 0.04, "spin_in_s,_p_and_d": {"r²SCAN": "-0.001 0.000 0.003", "LAK": "-0.001 0.000 0.003", "HSE06": "-0.001 0.000 0.002"}, "isotropic_coupling_MHz": {"r²SCAN": -5.0, "LAK": -5.3, "HSE06": -3.9}, "principal_values_MHz": {"r²SCAN": [-4.3, -4.9, -5.7], "LAK": [-4.7, -5.2, -6.1], "HSE06": [-3.4, -3.9, -4.3]}}, {"nucleus": "¹¹⁵In of atom 1", "neighbours": "O at 2.04, 2.16, 2.18, 2.21, 2.21 and 2.30 Å; nearest metal Ga at 2.98 Å", "from_the_defect_Å": 4.09, "in_the_perfect_film": "O at 2.04, 2.17, 2.20, 2.21, 2.23 and 2.27 Å; nearest metal Ga at 2.98 Å", "moved_from_there_Å": 0.03, "spin_in_s,_p_and_d": {"r²SCAN": "-0.001 0.000 0.002", "LAK": "-0.001 0.000 0.001", "HSE06": "-0.001 0.000 0.001"}, "isotropic_coupling_MHz": {"r²SCAN": -23.5, "LAK": -25.6, "HSE06": -24.5}, "principal_values_MHz": {"r²SCAN": [-19.8, -25.2, -25.6], "LAK": [-22.0, -27.3, -27.7], "HSE06": [-21.0, -26.1, -26.4]}}], "ESR_pattern's_standard_deviation_mT": {"whole": {"r²SCAN": 14.7, "LAK": 14.6, "HSE06": 16.7}, "without_the_nucleus_that_adds_most": {"r²SCAN": 3.3, "LAK": 3.8, "HSE06": 3.2}}, "run_times": ["r²SCAN single point with spin, and hyperfine couplings, in VASP (169 atoms): 2,811 s on 16 vCPUs (AMD EPYC).", "LAK single point with spin, and hyperfine couplings, in VASP (169 atoms): 2,521 s on 16 vCPUs (AMD EPYC).", "HSE06 single point with spin, and hyperfine couplings, in VASP (169 atoms): 3,919 s on 32 vCPUs (AMD EPYC)."]}